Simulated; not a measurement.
{"property": "XPS core-level shifts at a defect", "host": "α-quartz SiO₂", "formula": "SiO2", "space_group": "P3_221", "defect": "Hf on a site of Si next to an interstitial Cu", "symbol": "Hf_Si–Cu_i(+1)", "charge": 1, "series": ["Core-level shifts of Hf in α-quartz SiO₂", "Core-level shifts of Cu in α-quartz SiO₂", "Core-level shifts of the host's atoms around a guest on a site of Si next to an interstitial Cu in α-quartz SiO₂"], "method": "Every value is calculated by DFT, and not measured, in the plane-wave PAW program VASP 6.6.1. The cell has 144 sites, on a lattice from r²SCAN in our DFT code, with one mean-value k-point, a cutoff of 410 eV, a finer grid for the density than usual and the PAW files Cu, Hf_sv_GW, O and Si_GW. The start is the lowest state of this charge in an earlier search of many sites, shapes and spins, in r²SCAN and HSE06. Its relaxation is in the meta-GGA r²SCAN, as a closed shell. That state's bonds, charges and core levels are used to choose at most three atoms, within 5.5 Å of the defect. On that structure, r²SCAN, the screened hybrid HSE06 and the GGA PBEsol give each one's binding energy as the difference of two total energies (ΔSCF), without and with a whole core hole. Its electron leaves the cell, the valence electrons relax, and the atoms and the other core electrons are held. The hole has no spin, and there is no spin–orbit coupling. Such an energy holds a constant of the PAW file, so only its shift is given, from a reference in the same supercell. Our own code aligns each cell with the perfect one by its far atoms' core levels, and takes out the potential of a charged defect's images, as Kumagai and Oba's point charges (Phys. Rev. B 89, 195205) in the crystal's calculated static permittivity. Bader charges are from critic2, with the smooth valence density summed in the whole density's basins, so they can differ from all-electron ones. The warm-ups start from neutral atoms' density, which in a charged cell draws a harmless warning from VASP's mixer (BRMIX).", "definitions": "A positive shift is to a higher binding energy. It's that between two peaks of one sample, with one Fermi level, in the limit of few defects. A defect that moves the Fermi level also moves all the peaks together, which isn't counted. A charged defect's own potential is counted, with no screening by free carriers or by a nearby defect of the other sign. The initial-state part is from the Kohn–Sham core level in the ground state, and the screening part is the rest, which is negative where the electrons screen the hole better than at the reference. The final state is the one that an SCF with a closed shell reached, and there are no satellites, widths or intensities. Few atoms lie beside a dilute defect, so a shift doesn't show that its peak could be seen. A small v is a vacancy.", "lab_check": "This method missed its lab check, whose mark was a mean miss of 25%. On 36 shifts of a host's atom with one or two known bonds changed, r²SCAN's mean miss was 0.63 eV, or 56% of the measured shifts' mean size (59% in HSE06 and 52% in PBEsol). Of the 34 that were measured at 0.3 eV or more, it gave 33 the right sign and 1 almost no shift, but it gave the smaller shift of Si–H in silicon the wrong sign. All are lines of O, C, Si, Ge or As, so no metal's line was checked, and none was measured at a lone defect in a bulk crystal. They are of the same bond at a surface, at an interface or in a film, where its strain, screening and charge differ. Our shift was too large in 13 of the 14 where our defect was charged (mostly O–H), and too small in 15 of the 22 where it was neutral. On 6 shifts between two forms of a guest, mostly in heavily doped or implanted samples, r²SCAN's mean miss was 2.55 eV (89%), with every sign right. Most of that miss is from two shifts in SiO₂ between forms of opposite charge, which it made about 2.5 times too large.", "known_error": "In our tests in r²SCAN, a cell about twice as large moved 35 shifts at 16 charged defects by a mean 0.02 eV (1.5% of their mean size) and at most 0.08, and 12 shifts at 6 neutral ones by a mean 0.04 eV (6%) and at most 0.15, at a deep defect in silicon. A cutoff of 600 eV with harder PAW files for the light elements moved 20 shifts by a mean 0.01 eV (0.7%). Like atoms' core levels in the perfect cells differ by up to 0.04 eV, and mostly by under 0.01, so a shift of under 0.1 eV means little. Searching 61 defects again, with three times the random moves, found a lower state at 7 of their 183 stable charges (4%).", "notes": ["In our tests on a few gas molecules, this PAW file for Hf, with its frozen core, made Hf 4f shifts from the HfO₂ molecule's line about 0.3 eV (19%) larger than all-electron ΔSCF's in PySCF."], "lines": [{"line": "Hf 4f", "atom": "Hf1", "which": "the defect's own Hf", "neighbours_in_r²SCAN": "4 O at 1.90 to 1.98 Å", "Bader_charge_in_r²SCAN_e": 2.58, "against": "the line of Hf_Si(0) in the same crystal", "shift_eV": {"r²SCAN": 1.08, "HSE06": 1.19, "PBEsol": 1.06}, "agreement_between_methods": "The three methods agree on the sign. They span 0.13 eV, or 12% of their mean size.", "parts_in_r²SCAN_eV": {"initial_state": 1.27, "screening": -0.19}, "alignment_and_images_included_in_r²SCAN_eV": 0.8, "reference_sites_in_r²SCAN": [{"neighbours": "4 O at 1.92 to 1.93 Å", "Bader_charge_e": 2.6}]}, {"line": "Cu 2p", "atom": "Cu2", "which": "the defect's own Cu", "neighbours_in_r²SCAN": "4 O at 2.05 to 2.14 Å", "Bader_charge_in_r²SCAN_e": 0.73, "against": "the line of Cu_i(+1) in the same crystal", "shift_eV": {"r²SCAN": -0.31, "HSE06": -0.32, "PBEsol": -0.28}, "agreement_between_methods": "The three methods agree on the sign. They span 0.04 eV, or 13% of their mean size.", "parts_in_r²SCAN_eV": {"initial_state": -0.23, "screening": -0.08}, "alignment_and_images_included_in_r²SCAN_eV": 0.04, "reference_sites_in_r²SCAN": [{"neighbours": "2 O at 1.91 to 1.92 Å", "Bader_charge_e": 0.72}]}, {"line": "O 1s", "atom": "O5", "which": "the O whose bonds the defect changes most, or one of several such, which is on or near a site of its own, 2.0 Å from the nearest part of the defect", "neighbours_in_r²SCAN": "1 Si at 1.63 Å, 1 Hf at 1.97 Å and 1 Cu at 2.05 Å", "Bader_charge_in_r²SCAN_e": -1.44, "against": "the line of O in the perfect crystal", "shift_eV": {"r²SCAN": 0.62, "HSE06": 0.67, "PBEsol": 0.68}, "agreement_between_methods": "The three methods agree on the sign. They span 0.06 eV, or 9% of their mean size.", "parts_in_r²SCAN_eV": {"initial_state": 1.4, "screening": -0.78}, "alignment_and_images_included_in_r²SCAN_eV": 0.85, "reference_sites_in_r²SCAN": [{"neighbours": "2 Si at 1.61 to 1.62 Å", "Bader_charge_e": -1.63}]}], "structure_in_r²SCAN": {"shape": "One Hf lies 0.39 Å from a 4-fold site of Si, with 4 O at 1.90 to 1.98 Å. One Cu lies between the sites, with 4 O at 2.05 to 2.14 Å. Those two atoms are 2.74 Å apart.", "largest_force_eV_per_Å": 0.02, "triplet_above_the_closed_shell_at_this_structure_and_k_point_eV": 4.34, "nearest_and_most_shifted_atoms": {"columns": "atom, x, y and z (Å from the defect's middle), Bader charge (e), and initial-state shift (eV; Cu 2p, Hf 4f, O 1s and Si 2p) from its own site in the perfect crystal, or for one of the defect's own atoms from its reference", "rows": ["Hf1 -1.368 -0.011 0.004 +2.58 +1.27", "Cu2 1.368 0.011 -0.003 +0.73 -0.23", "O3 -2.385 1.386 0.805 -1.43 +0.54", "O4 -2.417 -1.381 -0.803 -1.43 +0.51", "O5 -0.066 0.691 -1.304 -1.44 +1.40", "O6 -0.042 -0.718 1.287 -1.44 +1.41", "O7 3.083 1.098 0.637 -1.61 +1.64", "O8 3.086 -1.092 -0.632 -1.61 +1.60", "Si9 4.126 0.004 0.000 +3.25 +1.20", "Si10 0.490 2.098 -1.917 +3.25 +0.76", "Si11 0.501 -2.137 1.882 +3.25 +0.75", "O12 1.984 1.821 -2.443 -1.63 +0.80", "O13 1.999 -1.898 2.414 -1.63 +0.81", "Si14 -2.124 -2.482 -1.949 +3.25 +0.48", "Si15 -2.096 2.516 1.924 +3.25 +0.49", "Si16 2.956 2.275 1.791 +3.26 +0.95", "Si17 2.970 -2.248 -1.804 +3.26 +0.99", "O18 5.005 0.620 -1.181 -1.62 +0.94"]}, "references": {"Cu_i(+1)": "One Cu lies between the sites, with 2 O at 1.91 to 1.92 Å.", "Hf_Si(0)": "One Hf lies on a 4-fold site of Si, with 4 O at 1.92 to 1.93 Å."}, "primitive_cell_Å": ["4.9192 0.0000 0.0000", "-2.4596 4.2602 0.0000", "0.0000 0.0000 5.4160"], "supercell_matrix": [[-2, 1, 0], [-2, -3, 0], [2, 1, 2]], "nearest_image_Å": 13}, "run_times": ["r²SCAN relaxation in VASP, with core levels and a triplet's single point, 3 runs (144 to 145 atoms): 830 to 1,222 s each on 16 vCPUs (AMD EPYC, Intel Xeon).", "r²SCAN relaxation of the perfect cell in VASP, with core levels (144 atoms): 308 s on 16 vCPUs (AMD EPYC).", "r²SCAN single point in VASP, and its Bader charges in critic2, 4 runs (144 to 145 atoms): 295 to 444 s each on 16 vCPUs (AMD EPYC, Intel Xeon).", "r²SCAN single points without a core hole and with each, in VASP, from a semilocal warm-up, 4 runs (144 to 145 atoms): 487 to 680 s each on 16 vCPUs (AMD EPYC, Intel Xeon).", "HSE06 single point without a core hole, in VASP, from a semilocal warm-up, 4 runs (144 to 145 atoms): 655 to 1,343 s each on 16 vCPUs (AMD EPYC, Intel Xeon).", "HSE06 single point with a core hole, in VASP, from a semilocal warm-up, 6 runs (144 to 145 atoms): 628 to 1,315 s each on 16 vCPUs (AMD EPYC).", "PBEsol single points without a core hole and with each, in VASP, from a semilocal warm-up, 4 runs (144 to 145 atoms): 176 to 568 s each on 16 vCPUs (AMD EPYC, Intel Xeon).", "PBEsol single point without a core hole, in VASP, from a semilocal warm-up (144 atoms): 79 s on 16 vCPUs (Intel Xeon)."]}